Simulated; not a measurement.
{"formula": "NbTe3", "space_group": "Cmcm", "property": "Bader charges", "method": {"name": "r²SCAN+rVV10, with Bader's analysis of the density", "program": "our DFT code", "known_error": "In our tests on over 100 crystals, our DFT code's and VASP's mean charges of an element differed by 0.01 e in the median, and by about 0.3 e at most, in perchlorates, where our DFT code's match a calculation with all the electrons."}, "notes": ["A Bader charge is not an oxidation state: in a salt it's usually smaller, and in an alloy it also counts how the atoms share the space.", "Our own script averages the atoms' charges, and gives any maximum of the density on a bond between two like atoms of a non-metal or metalloid to those atoms.", "Electrons between the atoms, as in an electride, count as an atom's unless the density has a maximum there.", "The values leave out spin–orbit coupling."], "values": {"mean_charges_e": {"Nb": 1.24, "Te": -0.41}, "mean_basin_volumes_Å3": {"Nb": 14.8, "Te": 30.8}}, "structure": {"cell": {"a": 3.638, "b": 13.539, "c": 8.71}, "sites": [["Nb", "4c", 0, 0.238, 0.25], ["Te", "4c", 0, 0.5807, 0.25], ["Te", "8f", 0, 0.1488, 0.5649]], "relaxed_in": "r²SCAN+rVV10", "starting_structure": "a calculated one from the Alexandria database"}, "ground_state": {"method": "r²SCAN+rVV10", "program": "our DFT code", "energy_above_hull_meV_per_atom": 17, "magnetic_order": "none"}, "run_times": {"this_property": ["Our DFT code, r²SCAN+rVV10 single point with Bader charges (8 atoms, 450 k-points): 10 s on 16 vCPUs (AMD EPYC)."]}}